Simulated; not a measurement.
{"formula": "Sc4SbTe4", "space_group": "C2/m", "property": "relaxed structure and formation energy", "method": {"name": "r²SCAN+rVV10", "program": "dft", "known_error": "On compounds with a large volume per atom in our tests, it missed measured formation enthalpies by 0.06 eV per atom and volumes by 1.7% on average. Its competing phases and elements may have used any of our builds. Put on one zero, their energies agreed within 0.13 meV per atom in nine of ten, but about one magnetic run in fifty ended in another state."}, "notes": ["A learned potential took the relaxation's first steps, and DFT finished it. No distortion of lower symmetry was looked for, except any that an order of spins or orbitals brings, so the crystal may be unstable against one.", "The values with spin–orbit coupling rest on a further run, with no atom moved. All the others leave it out.", "The hull is built from a list of measured and predicted phases of these elements, in the same method. Most of those were relaxed by a learned potential and then loosely by DFT, which in a few left the potential's cell as it was.", "In our tests the cohesive energies of 22 transition metals missed by 0.4 eV per atom on average, and a compound carries its elements' errors in proportion.", "The states at the Fermi level are averaged over about 0.1 eV.", "A label such as Sc1 counts that element's sites, in the structure's order.", "The formation energy is relative to hcp Sc (ferromagnetic in r²SCAN+rVV10, unlike the real metal; the moments lower that metal by about 40 meV per Sc atom), rhombohedral Sb and trigonal Te.", "Our list of phases has no other structure of this formula, so none was compared."], "values": {"formation_energy_eV_per_atom": -1.377, "energy_above_hull_meV_per_atom": 6, "cohesive_energy_eV_per_atom": 4.67, "band_gap_eV": 0.0, "states_at_fermi_level_per_eV_per_atom": 0.3, "unenhanced_sommerfeld_coefficient_mJ_per_K2_per_mol_of_atoms": 0.71, "density_g_per_cm3": 5.44, "volume_Å3_per_atom": 27.52, "magnetic_order": "none", "formation_energy_with_spin_orbit_eV_per_atom": -1.371, "band_gap_with_spin_orbit_eV": 0.0, "states_at_fermi_level_with_spin_orbit_per_eV_per_atom": 0.3, "dimensions_of_bonding": 3, "is_polar": false, "nearest_neighbours_Å": {"Sc–Sb": 2.89, "Sc–Te": 2.89}, "neighbours": {"Sc1": "5 Te (1 at 2.89, 2 at 2.90 and 2 at 2.96 Å) and 1 Sb at 2.92 Å", "Sc2": "2 Sb at 2.89 Å and 4 Te (1 at 2.90, 1 at 2.94 and 2 at 2.95 Å)", "Sb": "6 Sc (4 at 2.89 and 2 at 2.92 Å) [octahedron]", "Te1": "5 Sc (1 at 2.94, 2 at 2.95 and 2 at 2.96 Å)", "Te2": "4 Sc (1 at 2.89 and 3 at 2.90 Å)"}, "lowest_mixture_of_other_formulas": [{"formula": "Sc3Te4", "space_group": "Pbam", "share_of_atoms": 0.778, "formation_energy_eV_per_atom": -1.455, "structure_is_by_analogy": true}, {"formula": "ScSb", "space_group": "Fm-3m", "share_of_atoms": 0.222, "formation_energy_eV_per_atom": -1.13, "structure_is_from": "the Materials Project"}], "energy_above_that_mixture_meV_per_atom": 6}, "structure": {"cell": {"a": 13.722, "b": 4.116, "c": 10.125, "beta": 120}, "sites": [["Sc", "4i", 0.1982, 0, 0.3042], ["Sc", "4i", 0.4022, 0, 0.0987], ["Sb", "2a", 0, 0, 0], ["Te", "4i", 0.1978, 0, 0.7967], ["Te", "4i", 0.4015, 0, 0.5982]], "relaxed_in": "r²SCAN+rVV10", "before_relaxation": {"source": "a calculated one from the Alexandria database", "space_group": "C2/m", "cell": {"a": 13.812, "b": 4.138, "c": 10.183, "beta": 120.13}, "sites": [["Sc", "4i", 0.1986, 0, 0.3043], ["Sc", "4i", 0.4014, 0, 0.0977], ["Sb", "2a", 0, 0, 0], ["Te", "4i", 0.197, 0, 0.7956], ["Te", "4i", 0.4015, 0, 0.5989]]}}, "notes_on_the_results": {"notes": ["Through its 5 Te, Sc1 shares edges with 5 Sc, and corners with 7 Sc (Sc–Te–Sc 89 to 179°). Through its 4 Te, Sc2 shares edges with 3 Sc, and corners with 9 Sc (Sc–Te–Sc 89 to 179°). That count leaves out Sb.", "The relaxed crystal is itself among the listed phases, one from Alexandria.", "No lower state came from starting with parallel spins."]}, "run_times": {"relaxation_and_ground_state": ["The learned potential PET-MAD, first guess at the structure, which DFT may not use (9 atoms): 13 s on 4 vCPUs (AMD EPYC).", "r²SCAN+rVV10 single point, 2 runs (9 atoms): 10 s (144 k-points, light settings) and 15 s (48 k-points, spin-polarised) on 4 vCPUs (AMD EPYC).", "r²SCAN+rVV10 single point, 3 runs (9 atoms): from 7 s (144 k-points, spin-polarised, light settings) to 14 s (400 k-points) on 16 vCPUs (AMD EPYC), summing to 31 s.", "r²SCAN+rVV10 relaxation (9 atoms, 144 k-points, 5 steps): 14 s on 16 vCPUs (AMD EPYC).", "r²SCAN+rVV10 single point with band energies (9 atoms, 200 k-points, bands at 239 k-points): 12 s on 16 vCPUs (AMD EPYC).", "r²SCAN+rVV10 single point with density of states (9 atoms, 108 k-points, 864-point k-mesh for the density of states): 11 s on 16 vCPUs (AMD EPYC).", "r²SCAN+rVV10+SOC single point with density of states (9 atoms, 108 k-points, 864-point k-mesh for the density of states): 44 s on 16 vCPUs (AMD EPYC).", "Together these used 32 vCPU-minutes."]}}